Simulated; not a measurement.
{"formula": "Ba3InS4Cl", "space_group": "I4/mcm", "property": "relaxed structure and ground state", "method": {"name": "optB86b-vdW", "program": "VASP 6.6.1", "in_general": "The crystal is relaxed with density functional theory in VASP, a plane-wave PAW code, using optB86b-vdW, a nonlocal van der Waals functional, with spin. DFT starts from a learned potential's guess (PET-MAD or PET-OMat) where that lies near the starting structure, and from the starting structure too where the guess goes far. A few collinear magnetic orders are tried wherever a moment survives, and the relaxation keeps the starting symmetry unless such an order lowers it. All this is at 0 K, for perfectly ordered crystals, without zero-point energy, spin–orbit coupling or a Hubbard U. VASP gives the energies, forces and stresses, and our own optimiser moves the atoms and the cell, with the stress corrected for the finite cutoff."}, "structure": {"cell": {"a": 8.311, "c": 14.418}, "sites": [["Ba", "4a", 0, 0, 0.25], ["Ba", "8h", 0.1526, 0.6526, 0], ["In", "4b", 0, 0.5, 0.25], ["S", "16l", 0.161, 0.661, 0.3579], ["Cl", "4c", 0, 0, 0]], "relaxed_in": "optB86b-vdW", "starting_structure": "a measured one from the Crystallography Open Database", "before_relaxation": {"space_group": "I4/mcm", "cell": {"a": 8.361, "c": 14.381}, "sites": [["Ba", "4a", 0, 0, 0.25], ["Ba", "8h", 0.1543, 0.6543, 0], ["In", "4b", 0, 0.5, 0.25], ["S", "16l", 0.1579, 0.6579, 0.3578], ["Cl", "4c", 0, 0, 0]]}}, "values": {"volume_Å3_per_atom": 27.66, "density_g_per_cm3": 4.61, "formation_energy_eV_per_atom": -1.95, "band_gap_eV": 2.77, "least_direct_gap_eV": 2.9, "magnetic_order": "none"}, "measured": ["Measured at an unlisted temperature: a = 8.361 Å and c = 14.381 Å (Pan et al., Journal of Solid State Chemistry, 2014; COD 1562238). The relaxed volume is 0.9% smaller. In the measured cell, the relaxed fractional coordinates put every atom within 0.04 Å of its measured place."], "notes_on_the_results": {"notes": ["Relaxed Ba₃InS₄Cl: space group I4/mcm, 18 atoms in the primitive cell, 27.66 Å³ per atom, 4.61 g/cm³", "Neighbours: Ba1 has 8 S at 3.49 Å and 2 Cl at 3.60 Å. Ba2 has 6 S (2 at 3.00 and 4 at 3.32 Å) and 2 Cl at 3.15 Å. In has 4 S at 2.45 Å [InS₄ tetrahedron, angles 101 to 114°]. S has 1 In at 2.45 Å and 5 Ba (1 at 3.00, 2 at 3.32 and 2 at 3.49 Å). Cl has 6 Ba (4 at 3.15 and 2 at 3.60 Å). The shortest Ba–Ba distance is 3.59 Å.", "Formation energy: −1.950 eV per atom, from bcc Ba (space group Im-3m), tetragonal In (space group I4/mmm), orthorhombic S₈ (space group Fddd) and Cl₂ molecules.", "Magnetism: no moments survive from a start with parallel spins.", "Band gap (optB86b-vdW): 2.77 eV, indirect, from Γ to the zone-boundary point k = (0, 0, 1). The least direct gap is 2.90 eV, at the zone-boundary point k = (0, 0, 1). Here k is in the reciprocal axes of the conventional cell."]}, "run_times": {"this_calculation": ["VASP, optB86b-vdW single point, 2 runs (18 atoms): 75 s (36 k-points) and 77 s (16 k-points, spin-polarised, light settings) on 32 vCPUs.", "The learned potential PET-OMat, finite-difference Hessian to precondition DFT's relaxation (18 atoms): 13 s on 4 vCPUs (AMD EPYC).", "VASP, optB86b-vdW relaxation (18 atoms, 16 k-points, 4 steps): 2.7 min on 32 vCPUs (AMD EPYC).", "VASP, optB86b-vdW single point with band energies (18 atoms, 16 k-points, bands at 61 k-points): 5.0 min on 32 vCPUs (AMD EPYC).", "Together these used 5.5 vCPU-hours."]}}